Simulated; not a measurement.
{"formula": "ZrCo8Zn3", "space_group": "P3m1", "property": "magnetic ground state among collinear orders", "method": {"name": "r²SCAN", "program": "dft", "known_error": "On metals of V to Ni other than oxides and halides in our tests, it told rightly whether a magnet has a net moment or is an antiferromagnet in 82 of 96, made strong magnets' net moments 14% too large on average, and gave moments to 13 of 22 that have no magnetic order. Its competing phases and elements may have used any of our builds. Put on one zero, their energies agreed within 0.13 meV per atom in nine of ten, but about one magnetic run in fifty ended in another state."}, "notes": ["The moments are spins alone, and a site's is that within a sphere whose radius is about 0.4 of its atom's shortest bond.", "A label such as Co1 counts that element's sites, in the structure's order.", "Moments that are too large can reverse the polarisation's sign, as they do in iron.", "r²SCAN puts the magnetic metals Cr, Fe and Co too low in energy beside many of their compounds, so one that has been made can seem unstable, most of all where that element is among its competing phases.", "In our tests r²SCAN made most magnetic metals' net moments too large, a few by over half. A weak moment can be several times too large, and even a large one may not be real."], "caution": "Some of these results are doubtful; see the notes after them.", "structure": {"cell": {"a": 4.747, "c": 7.734}, "sites": [["Zr", "1a", 0, 0, 0], ["Co", "1b", "1/3", "2/3", 0.0659], ["Co", "1b", "1/3", "2/3", 0.5702], ["Co", "3d", 0.1642, 0.8358, 0.3198], ["Co", "3d", 0.5046, 0.4954, 0.8104], ["Zn", "1a", 0, 0, 0.6189], ["Zn", "1c", "2/3", "1/3", 0.1417], ["Zn", "1c", "2/3", "1/3", 0.506]], "relaxed_in": "r²SCAN", "starting_structure": "a calculated one from the Alexandria database"}, "values": {"magnetic_order": "ferromagnetic", "kind_of_order_is_decided_in_this_method": true, "net_moment_μB_per_formula_unit": 12.49, "magnetisation_T": 0.96, "site_moments_μB": {"Zr": -0.38, "Co1": 1.71, "Co2": 1.92, "Co3": 1.84, "Co4": 1.7, "Zn1": -0.05, "Zn2": -0.05, "Zn3": -0.07}, "spin_polarisation_at_fermi_level_percent": -62, "list_of_orders": [{"order": "parallel spins", "energy_meV_per_magnetic_atom": 0}, {"order": "spins opposed in none of the Co2–Co4 pairs at 2.33 Å, none of the Co2–Co3 pairs at 2.38 Å, none of the Co1–Co3 pairs at 2.41 Å and all of the Co1–Co4 pairs at 2.43 Å", "energy_meV_per_magnetic_atom": 36}, {"order": "spins opposed in none of the Co2–Co4 pairs at 2.33 Å, none of the Co2–Co3 pairs at 2.38 Å, all of the Co1–Co3 pairs at 2.41 Å and none of the Co1–Co4 pairs at 2.43 Å", "energy_meV_per_magnetic_atom": 48}]}, "ground_state": {"method": "r²SCAN", "program": "dft", "energy_above_hull_meV_per_atom": 87}, "notes_on_the_results": {"notes": ["By their coarse meshes of k-points, the list's energies can be several meV off.", "The polarisation is averaged over about 0.1 eV, and is negative since it favours the minority spin.", "The opposed moments on Zr are too small to count in the order's name, and over 0.5 μB they would make it ferrimagnetic.", "This is the lowest state found from 21 collinear starts. The list's distances and energies, per Co, are from rougher runs with fewer k-points, on the structure relaxed from parallel spins. With the two compared states relaxed and with the full k-points, the best other state lies 28 meV per Co higher. The list leaves out further states, from +66 up."]}}